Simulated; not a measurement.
{"title": "First ligand exchange, on hydroxylated monoclinic HfO₂(-111), with 2.3 terminal OH, 2.3 bridging OH and 2.3 H₂O per nm²: SiCl₄ binds at O–H and loses Cl as HCl", "sort": "first ligand exchange", "process": "Steps of this sort occur in a precursor's half-cycle of atomic layer deposition. These molecules and this surface are one of many combinations that were calculated for comparison, and need not be a working process.", "equation": "O–H* + SiCl₄ → O–SiCl₃* + HCl", "notation": "A star marks what is bound to the surface.", "surface": "hydroxylated monoclinic HfO₂(-111), with 2.3 terminal OH, 2.3 bridging OH and 2.3 H₂O per nm²", "molecules": ["SiCl₄, silicon tetrachloride", "HCl, hydrogen chloride"], "series": [{"series": "on several surfaces: SiCl₄ binds at X–H and loses Cl as HCl", "what_changes": "the surface", "here": "hydroxylated monoclinic HfO₂(-111), with 2.3 terminal OH, 2.3 bridging OH and 2.3 H₂O per nm²"}, {"series": "on hydroxylated monoclinic HfO₂(-111), with 2.3 terminal OH, 2.3 bridging OH and 2.3 H₂O per nm²: MCl₄ binds at O–H and loses Cl as HCl", "what_changes": "the central atom M", "here": "Si"}, {"series": "on hydroxylated monoclinic HfO₂(-111), with 2.3 terminal OH, 2.3 bridging OH and 2.3 H₂O per nm²: a precursor of Si binds at O–H and loses Cl as HCl", "what_changes": "the rest of the precursor", "here": "SiCl₄"}], "method": {"slab": "The slab was cut from the bulk crystal, with 3 trilayers, of which the lowest is held. Water was partly split on it, at places that were sought with the learned potential PET-MAD and ranked in r²SCAN+rVV10. Its back has the same ending, which is held too. The cell has r²SCAN+rVV10's own lattice constants. For this record DFT relaxed all but the 54 held atoms of the slab's 144 (Hf₃₆H₂₄O₈₄), in a periodic cell of 11.87 by 12.09 Å at 114° (1.31 nm²) that is 30 Å high. Any DFT that went into making the slab beforehand, as for its lattice constants, was done in our DFT code, another plane-wave PAW code.", "dft": "Plane-wave PAW DFT in VASP 6.6.1, with a cutoff of 500 eV, the Γ point alone, Gaussian smearing of 0.01 eV and a dipole correction. Each gas is one molecule in a box, at the same cutoff. The PAW datasets are VASP's Cl_h, H_GW, Hf_sv_GW, O_GW_new and Si, whose projectors are applied in real space on slabs. Structures were converged on r²SCAN+rVV10's own forces, to 0.03 eV/Å unless a doubt says otherwise, by our optimiser, in which a learned potential only chooses the next point, or for some of this step's minima by a preconditioned L-BFGS on DFT's forces alone. Each energy is then a single point from a fresh start, with its total moment held at a whole number. Where a closed shell on a slab had orbitals that polarise easily, or a narrow gap, a start with opposed moments was tried too, and a triplet if that won, if the gap was narrow or, in r²SCAN+rVV10, if one atom had filled and empty levels close together. A molecule with a small gap was tried at other total moments. Other methods began from r²SCAN+rVV10's moments, and on a slab kept an open shell's total. The lowest state is given, and that search can miss a lower one. The values in HSE06-D3(BJ), rev-vdW-DF2 and RPBE are such single points on r²SCAN+rVV10's structures, and not those methods' own minima or saddles. RPBE has no dispersion term, so can put a state that dispersion binds, as it does a large adsorbed molecule, far too high. Short launches in RPBE start each run, seed its spins, and print the charges of r²SCAN+rVV10's orbitals, which they then hold still. Their energies and forces, of which VASP can warn, aren't used.", "search": "Paths were searched with the potential PET-MAD (PET-MAD-S 1.6, learned from r²SCAN without spin), with D3(BJ) added. From 20 choices of reacting atoms it relaxed 263 poses with the bonds half made, tried to climb from 36 of them to saddles, and drove the bonds from 20 other starts, and found 11 paths, repeats included. The choices were of these sorts: at an OH₂ bonded to one Hf, with that group's own hydrogen; at an OH bonded to one Hf, with that group's own hydrogen; at an OH bonded to two Hf, with that group's own hydrogen; at an OH₂ bonded to one Hf, with the proton of a neighbour, an OH bonded to one Hf; at an OH bonded to two Hf, with the proton of a neighbour, an OH bonded to one Hf; at an OH₂ bonded to one Hf, with the proton of a neighbour, an OH bonded to two Hf; at an OH bonded to one Hf, with the proton of a neighbour, an OH₂ bonded to one Hf; at an OH bonded to one Hf, with the proton of a neighbour, an OH bonded to two Hf. A second learned potential made 164 further searches for saddles and relaxed 200 poses of the adsorbed gas. 8 of the lowest paths were then tried in DFT. The record gives one that runs downhill from the gas if there is one, and otherwise the lowest, preferring those without side reactions. Each saddle has a negative curvature in DFT, and was followed down on both sides. A lower path, or another reaction altogether, may exist. Any barrier between the gas and the path's start wasn't searched for in DFT. For the product, DFT also began from a like step's form, with this step's elements put in and relaxed on a learned potential.", "zero_point_terms": "They are harmonic, from the vibrations of 12 atoms at and around the reacting bonds, with all the others held. Each is for r²SCAN+rVV10's own states, and needn't suit a method whose value is between others. DFT's are from central differences of 0.03 Å, which soften the turning of an X–H, so that a free H₂'s or HF's reads up to about 200i cm⁻¹. "}, "known_errors": ["This sort of step missed our check against measurements. Against 4 measured apparent activation energies, of silanes with silica's OH and of water with Al–CH₃, with zero-point terms added, r²SCAN+rVV10 was off by 0.27 eV on average (31% of their mean size), and too low in 2. On the same structures the error was 0.26 eV (30%) in HSE06-D3(BJ), 0.28 eV (33%) in rev-vdW-DF2, 0.48 eV (56%) in RPBE. Of 5 differences over 0.3 eV between those cases, r²SCAN+rVV10 had the right sign in 3, and was off by 0.45 eV (55%) on average. One reference was measured in supercritical CO₂, and one is our slope through two measured rates. No barrier of a metal precursor, or on a nitride, was checked. As a rough test of energies, one molecule's ligand exchanges in r²SCAN+rVV10 released this share of a whole cycle's measured heat, which includes the film's condensation: 72% for Al₂O₃. These checks, and any counts of repeated searches, are from calculations in our DFT code, another code. On our DFT code's structures for 81 cases, VASP's barriers and energies differed from that code's by a mean 0.016 eV in r²SCAN+rVV10 (1.4% of their mean size), by 0.009 eV or less in HSE06-D3(BJ) and RPBE (under 1%), and by 0.031 eV in rev-vdW-DF2 (3%). In the 38 quickest of 64 cases that were repeated whole, r²SCAN+rVV10's values differed by a median 0.013 eV (1%). But three of those searches ended with another path or site, and had values up to fourfold, or 1.5 eV, apart.", "In 97 random steps of this kind, searched with one potential, a second search with twice the tries found a path more than 0.1 eV lower, or one with no barrier, in 16, where barriers averaged 0.9 eV. Three slower ones hadn't ended, and neither search can find a mechanism that wasn't among its routes.", "In our DFT code, a finer k-mesh moved barriers and reaction energies by under 0.01 eV on average (under 1%), and by 0.17 eV at most.", "Energies are electronic ones, extrapolated to no smearing, with no zero-point, thermal or entropy terms and no spin–orbit coupling. They hold for this slab and coverage, and the slab's size wasn't varied for this case."], "doubts": ["Some of these results are doubtful; see the notes after them."], "reacting_bonds": {"site_and_mechanism": "at an OH₂ bonded to one Hf, with the proton of a neighbour, an OH bonded to one Hf", "bonds_to_form": ["H144–Cl146", "Si145–O133"], "bonds_to_break": ["O132–H144", "Si145–Cl146"]}, "outcome": "Two saddles were found on the path. After that the atoms had to be dragged into the product's bonding, and fell out of it when they were let go, so the path's end is no minimum. The path's largest rise is from intermediate 3 to the products apart.", "values": [{"quantity": "barrier, for a part of the step", "definition": "The energy of saddle 2 less that of intermediate 1. It's the path's largest rise from a minimum to a later saddle. In RPBE, another of the path's saddles or minima gives a larger value, which is the one given.", "eV": {"r²SCAN+rVV10": 0.79, "HSE06-D3(BJ)": 0.81, "rev-vdW-DF2": 0.64, "RPBE": 0.52}, "agreement": "The slab's 3 methods with dispersion span 0.17 eV, or 22% of r²SCAN+rVV10's value.", "zero_point_term_to_add_eV": {"r²SCAN+rVV10": -0.05}}, {"quantity": "saddle's energy from the gas, for a part of the step", "definition": "The energy of saddle 1 less that of the reactants apart. It's negative where the saddle lies below the gas's level.", "eV": {"r²SCAN+rVV10": -0.22, "HSE06-D3(BJ)": -0.31, "rev-vdW-DF2": -0.12, "RPBE": 0.85}, "agreement": "The slab's 3 methods with dispersion agree on the sign, and span 0.19 eV, or 86% of r²SCAN+rVV10's value. RPBE, without dispersion, has the opposite sign to r²SCAN+rVV10.", "zero_point_term_to_add_eV": {"r²SCAN+rVV10": -0.02}}, {"quantity": "largest rise", "definition": "Each method's own largest rise from one state to a later one, between the reactants and the products, among the states that it calculated. In r²SCAN+rVV10 it's from intermediate 3 to the products apart.", "eV": {"r²SCAN+rVV10": 1.59, "HSE06-D3(BJ)": 1.63, "rev-vdW-DF2": 1.46, "RPBE": 0.88}, "agreement": "The slab's 3 methods with dispersion span 0.17 eV, or 11% of r²SCAN+rVV10's value.", "zero_point_term_to_add_eV": {"r²SCAN+rVV10": -0.16}}, {"quantity": "adsorption energy", "definition": "The energy of intermediate 1 less that of the reactants apart. It's negative where the gas binds. In that state O133–Si145 formed already, though none of the step's bonds has parted. The value includes a change of the surface's own, in which O133–H136 parted. But that state lies past the path's highest saddle, so it isn't the one in which the gas first binds. Places near the reacting sites were searched, and DFT also began from the lowest pose of a separate search over the whole face.", "eV": {"r²SCAN+rVV10": -1.44, "HSE06-D3(BJ)": -1.58, "rev-vdW-DF2": -1.11, "RPBE": 0.88}, "agreement": "The slab's 3 methods with dispersion agree on the sign, and span 0.47 eV, or 33% of r²SCAN+rVV10's value. RPBE, without dispersion, has the opposite sign to r²SCAN+rVV10.", "zero_point_term_to_add_eV": {"r²SCAN+rVV10": 0.05}}, {"quantity": "reaction energy", "definition": "The energy of the products apart less that of the reactants apart. It's negative where the step releases energy. The surface after was relaxed from this path's end, and may not be in its lowest form.", "eV": {"r²SCAN+rVV10": -0.38, "HSE06-D3(BJ)": -0.56, "rev-vdW-DF2": -0.17, "RPBE": 0.53}, "agreement": "The slab's 3 methods with dispersion agree on the sign, and span 0.39 eV, or 103% of r²SCAN+rVV10's value. RPBE, without dispersion, has the opposite sign to r²SCAN+rVV10.", "zero_point_term_to_add_eV": {"r²SCAN+rVV10": -0.12}}, {"quantity": "reaction energy to the lowest product found", "definition": "The same equation's energy, to the lowest product found, which DFT relaxed from a form that this or a like step had reached. This case's series take this value. Its route or site, before it relaxed: with a six-fold Si on a lattice O and two OH, and one Cl bridging to Hf. In it O109 is bonded to Si145, Hf103, Hf115 and Hf112; O130 is bonded to H142, Si145 and Hf103; O134 is bonded to H140, Si145 and Hf112; Si145 is bonded to O134, O109, O130, Cl149, Cl148 and Cl146. It's the lower of the two in r²SCAN+rVV10, but in RPBE the product of the plain reaction energy lies lower.", "eV": {"r²SCAN+rVV10": -0.94, "HSE06-D3(BJ)": -1.11, "rev-vdW-DF2": -0.71, "RPBE": 0.62}, "agreement": "The slab's 3 methods with dispersion agree on the sign, and span 0.40 eV, or 43% of r²SCAN+rVV10's value. RPBE, without dispersion, has the opposite sign to r²SCAN+rVV10."}], "notes": ["Where two minima follow each other on the path, the saddle between them wasn't located. They can differ in conformation or in bonding.", "No rate is given, since the barrier or the vibrations that were calculated don't support one.", "HSE06-D3(BJ)'s exact exchange is on VASP's coarser grid (PRECFOCK = Fast). "], "states": {"about": "All of these are r²SCAN+rVV10's, unless a key names another method. An atom's number is its place in the cell, and a bonded neighbour is any atom within about 1.3 times the sum of the covalent radii, which at a saddle can be a mere contact. Energies count from the surface before the step, with any arriving gas far away. An imaginary wavenumber is from DFT's curvature along a direction that the optimiser's model gave, so its size is roughly a lower limit. Stiff vibrations are the harmonic ones above 1300 cm⁻¹, of the atoms around the reacting bonds alone. A slab's gap and edges are those of the whole thin slab at its k-points, surface states and underside included, so they aren't the material's own. Where a molecule has no bound empty level, its LUMO is a state of its box. The dipole is the whole cell's, and is positive where its positive end is on top. Bader's charges are from VASP's smooth valence density, in basins that critic2 found, and in tests lay up to 0.23 e from those of our DFT code (about 6% of Si's, and 10% of H's). ", "in_order": [{"state": "the surface before the step", "is": "a minimum", "lengths_Å": {"O132–H144": 0.96}, "stiff_vibrations_per_cm": [1656, 2877, 3714, 3801], "bonded_neighbours_Å": {"O132": "H144 0.96, Hf104 2.09", "O133": "H139 0.97, H136 1.01, Hf114 2.28", "H144": "O132 0.96"}, "bader_charges_e": {"O132": -1.29, "O133": -1.34, "H144": 0.6}, "gap_eV": {"r²SCAN+rVV10": 4.82, "HSE06-D3(BJ)": 5.84}, "band_edges_from_the_vacuum_eV": {"r²SCAN+rVV10": {"highest_filled": -6.56, "lowest_empty": -1.74}, "HSE06-D3(BJ)": {"highest_filled": -7.3, "lowest_empty": -1.46}}, "dipole_e_Å": 0.0}, {"state": "the arriving gas", "is": "a molecule of SiCl₄", "lengths_Å": {"Si145–Cl146": 2.02}, "bonded_neighbours_Å": {"Si145": "Cl147 2.02, Cl149 2.02, Cl148 2.02, Cl146 2.02", "Cl146": "Si145 2.02"}, "bader_charges_e": {"Si145": 2.91, "Cl146": -0.73}, "homo_lumo_gap_eV": {"r²SCAN+rVV10": 7.12, "HSE06-D3(BJ)": 7.92}}, {"state": "the path's start", "is": "a minimum", "energy_eV": -0.5, "lengths_Å": {"H144–Cl146": 4.08, "Si145–O133": 3.7, "O132–H144": 0.96, "Si145–Cl146": 2.01}, "stiff_vibrations_per_cm": [1654, 2765, 3712, 3805], "bonded_neighbours_Å": {"O132": "H144 0.96, Hf104 2.09", "O133": "H139 0.97, H136 1.02, Hf114 2.28", "H144": "O132 0.96", "Si145": "Cl148 2.01, Cl146 2.01, Cl147 2.02, Cl149 2.05", "Cl146": "Si145 2.01"}, "bader_charges_e": {"O132": -1.3, "O133": -1.34, "H144": 0.61, "Si145": 2.9, "Cl146": -0.72, "sum over the atoms from the gas": 0.01}, "gap_eV": {"r²SCAN+rVV10": 4.7, "HSE06-D3(BJ)": 5.66}, "dipole_e_Å": 0.09}, {"state": "saddle 1", "is": "a saddle", "energy_eV": -0.22, "lengths_Å": {"H144–Cl146": 3.37, "Si145–O133": 2.56, "O132–H144": 0.96, "Si145–Cl146": 2.04}, "angles_deg": {"O132–H144–Cl146": 95, "Si145–Cl146–H144": 101, "Cl146–Si145–O133": 78}, "stiff_vibrations_per_cm": [1612, 2168, 3736, 3809], "bonded_neighbours_Å": {"O132": "H144 0.96, H136 1.06, Hf104 2.22", "O133": "H139 0.97, Hf114 2.19", "H144": "O132 0.96", "Si145": "Cl148 2.03, Cl146 2.04, Cl149 2.06, Cl147 2.06", "Cl146": "Si145 2.04"}, "bader_charges_e": {"O132": -1.33, "O133": -1.31, "H144": 0.64, "Si145": 2.88, "Cl146": -0.72}, "gap_eV": {"r²SCAN+rVV10": 4.62, "HSE06-D3(BJ)": 5.6}, "dipole_e_Å": -0.22, "other_bonds_since_the_reactants": "O132–H136 formed, and O133–H136 parted"}, {"state": "intermediate 1", "is": "a minimum", "energy_eV": -1.44, "lengths_Å": {"H144–Cl146": 4.59, "Si145–O133": 1.81, "O132–H144": 0.96, "Si145–Cl146": 2.17}, "stiff_vibrations_per_cm": [1584, 3379, 3726, 3811], "bonded_neighbours_Å": {"O132": "H144 0.96, H136 0.98, Hf104 2.25", "O133": "H139 0.97, Si145 1.81, Hf114 2.25", "H144": "O132 0.96", "Si145": "O123 1.78, O133 1.81, Cl146 2.17, Cl147 2.17, Cl148 2.24, Cl149 2.31", "Cl146": "Si145 2.17"}, "bader_charges_e": {"O132": -1.34, "O133": -1.43, "H144": 0.68, "Si145": 2.98, "Cl146": -0.75}, "gap_eV": {"r²SCAN+rVV10": 4.58, "HSE06-D3(BJ)": 5.56}, "dipole_e_Å": -0.68, "other_bonds_since_the_reactants": "Hf117–Cl149, O123–Si145 and O132–H136 formed, and O133–H136 parted"}, {"state": "intermediate 2", "is": "a minimum", "energy_eV": -0.83, "lengths_Å": {"H144–Cl146": 2.42, "Si145–O133": 1.71, "O132–H144": 0.97, "Si145–Cl146": 2.23}, "other_bonds_since_the_reactants": "O132–H136 formed, and O133–H136 parted"}, {"state": "saddle 2", "is": "a saddle", "energy_eV": -0.65, "lengths_Å": {"H144–Cl146": 1.9, "Si145–O133": 1.67, "O132–H144": 1.02, "Si145–Cl146": 2.86}, "angles_deg": {"O132–H144–Cl146": 157, "Si145–Cl146–H144": 97, "Cl146–Si145–O133": 83}, "stiff_vibrations_per_cm": [1616, 2854, 3506, 3687], "bonded_neighbours_Å": {"O132": "H136 0.97, H144 1.02, Hf104 2.29", "O133": "H139 0.98, Si145 1.67, Hf114 2.43", "H144": "O132 1.02", "Si145": "O133 1.67, Cl148 2.01, Cl149 2.06, Cl147 2.11", "Cl146": "none"}, "bader_charges_e": {"O132": -1.35, "O133": -1.48, "H144": 0.67, "Si145": 2.95, "Cl146": -0.71}, "gap_eV": {"r²SCAN+rVV10": 4.74, "HSE06-D3(BJ)": 5.62}, "dipole_e_Å": -0.4, "other_bonds_since_the_reactants": "O132–H136 formed, and O133–H136 parted"}, {"state": "intermediate 3", "is": "a minimum", "energy_eV": -1.96, "lengths_Å": {"H144–Cl146": 1.94, "Si145–O133": 1.58, "O132–H144": 1.01, "Si145–Cl146": 4.42}, "stiff_vibrations_per_cm": [1607, 2881, 3498, 3518], "bonded_neighbours_Å": {"O132": "H136 0.98, H144 1.01, Hf104 2.22", "O133": "Si145 1.58, Hf114 2.18", "H144": "O132 1.01", "Si145": "O133 1.58, Cl148 2.02, Cl147 2.05, Cl149 2.09", "Cl146": "none"}, "bader_charges_e": {"O132": -1.35, "O133": -1.52, "H144": 0.66, "Si145": 2.98, "Cl146": -0.75}, "gap_eV": {"r²SCAN+rVV10": 4.46, "HSE06-D3(BJ)": 5.37}, "dipole_e_Å": -0.5, "other_bonds_since_the_reactants": "Hf117–Cl149, O118–H139 and O132–H136 formed, and O133–H136 and O133–H139 parted"}, {"state": "the path's end", "is": "no minimum, but the point to which the atoms were dragged", "energy_eV": -0.47, "lengths_Å": {"H144–Cl146": 1.28, "Si145–O133": 1.57, "O132–H144": 4.44, "Si145–Cl146": 5.64}, "other_bonds_since_the_reactants": "Hf117–Cl149, O118–H139 and O132–H136 formed, and O133–H136 and O133–H139 parted"}, {"state": "the surface after the step", "is": "a minimum", "lengths_Å": {"Si145–O133": 1.57}, "stiff_vibrations_per_cm": [3453, 3761], "bonded_neighbours_Å": {"O132": "H136 0.96, Hf104 1.99", "O133": "Si145 1.57, Hf114 2.15", "Si145": "O133 1.57, Cl148 2.03, Cl147 2.04, Cl149 2.09"}, "bader_charges_e": {"O132": -1.28, "O133": -1.51, "Si145": 2.98}, "gap_eV": {"r²SCAN+rVV10": 4.78, "HSE06-D3(BJ)": 5.83}, "band_edges_from_the_vacuum_eV": {"r²SCAN+rVV10": {"highest_filled": -6.84, "lowest_empty": -2.05}, "HSE06-D3(BJ)": {"highest_filled": -7.59, "lowest_empty": -1.76}}, "dipole_e_Å": -0.21, "other_bonds_since_the_reactants": "Hf117–Cl149, O118–H139 and O132–H136 formed, and O133–H136 and O133–H139 parted"}, {"state": "the leaving gas", "is": "a molecule of HCl", "lengths_Å": {"H144–Cl146": 1.28}, "stiff_vibrations_per_cm": [2975], "bonded_neighbours_Å": {"H144": "Cl146 1.28", "Cl146": "H144 1.28"}, "bader_charges_e": {"H144": 0.3, "Cl146": -0.3}, "homo_lumo_gap_eV": {"r²SCAN+rVV10": 7.8, "HSE06-D3(BJ)": 8.31}}]}, "structures": {"about": "Positions in Å of the reacting groups and the atoms that hold them, with the vacuum along +z. The slab is periodic in its plane, so two bonded atoms may be printed a cell apart. The minima and saddles are r²SCAN+rVV10's.", "the path's start": "Hf104 7.60 1.97 14.79; Hf114 4.47 3.23 14.97; Hf117 4.33 -0.17 15.11; O132 7.27 1.75 16.85; O133 5.16 3.23 17.14; H136 5.99 2.65 17.17; H139 5.48 4.14 17.26; H144 8.06 1.76 17.40; Si145 3.44 1.16 19.68; Cl146 5.21 1.87 20.31; Cl147 2.47 0.28 21.22; Cl148 2.29 2.61 18.91; Cl149 3.78 -0.31 18.29", "saddle 1": "Hf104 7.60 1.99 14.73; Hf114 4.48 3.24 15.04; Hf117 4.33 -0.16 15.12; O132 7.27 1.95 16.92; O133 5.06 3.12 17.15; H136 6.36 2.45 17.13; H139 5.27 4.03 17.41; H144 7.95 2.18 17.56; Si145 4.08 2.16 19.30; Cl146 5.77 3.07 19.98; Cl147 3.30 1.37 21.04; Cl148 2.57 3.38 18.70; Cl149 4.40 0.42 18.25", "saddle 2": "Hf104 7.64 2.02 14.72; Hf114 4.51 3.24 14.91; Hf117 4.36 -0.15 15.14; O132 7.97 3.04 16.75; O133 5.01 3.28 17.29; H136 7.25 3.67 16.92; H139 4.71 4.21 17.30; H144 7.79 2.31 17.43; Si145 4.35 2.38 18.53; Cl146 6.81 0.93 18.30; Cl147 2.49 3.38 18.65; Cl148 5.10 2.78 20.35; Cl149 3.69 0.45 18.25", "the surface after the step": "Hf104 7.64 2.00 14.84; Hf114 4.52 3.11 14.98; Hf117 4.33 -0.21 15.15; O132 7.66 2.25 16.82; O133 4.66 3.32 17.12; H136 6.92 2.70 17.22; H139 4.26 5.08 16.55; Si145 4.23 2.50 18.39; Cl147 2.32 2.88 18.99; Cl148 5.46 2.89 19.96; Cl149 4.33 0.43 18.16"}, "notes_on_the_results": {"doubts": ["Intermediate 2 lies 0.61 eV above intermediate 1. No path up to it was converged, so a higher saddle may lie there.", "By intermediate 1, O133–H136 parted too. The equation doesn't show that, and the energies include it.", "By intermediate 3, O133–H139 parted too. The equation doesn't show that, and the energies include it.", "This path's product lies 0.6 eV above the lowest that was found in r²SCAN+rVV10, so the rise to it is this path's alone, and the step's may be far lower."]}, "run_times": ["search for the step's paths with the learned potential PET-MAD and D3(BJ) (149 atoms): 10,994 s on 16 vCPUs (Intel Xeon).", "first guesses at the step's saddles with the learned potential PET-MAD and D3(BJ) (149 atoms): 765 s on 16 vCPUs (AMD EPYC).", "searches for saddles and their ends with a learned potential, and not DFT, 3 runs (149 atoms): 43 to 777 s each on one shared H100.", "turning groups about their bonds, with no energies: 4 s on 4 vCPUs (AMD EPYC).", "relaxations with a learned potential, and not DFT, 2 runs (147 to 149 atoms): 31 to 63 s each on one shared H100.", "checks of the proposed structures with the learned potential PET-MAD and D3(BJ), 2 runs (149 atoms): 48 to 770 s each on 8 vCPUs (AMD EPYC).", "r²SCAN+rVV10 relaxation in VASP, with the learned potential PET-MAD choosing the steps, 10 runs (144 to 149 atoms): 584 to 1,037 s each on 32 vCPUs (AMD EPYC, Intel Xeon).", "r²SCAN+rVV10 single point in VASP, after a rough start in RPBE, 18 runs (144 to 149 atoms): 335 to 1,156 s each on 32 vCPUs (AMD EPYC, Intel Xeon).", "r²SCAN+rVV10 relaxation of a molecule in VASP, with the learned potential PET-MAD choosing the steps, 2 runs (2 to 5 atoms): 59 to 163 s each on 8 vCPUs (AMD EPYC).", "r²SCAN+rVV10 single point of a molecule in VASP, after a rough start in RPBE, 2 runs (2 to 5 atoms): 89 to 91 s each on 8 vCPUs (AMD EPYC).", "r²SCAN+rVV10 search for saddles and their ends in VASP, with the learned potential PET-MAD choosing the steps (149 atoms): 19,271 s on 32 vCPUs (AMD EPYC).", "search for the lowest product with the learned potential PET-MAD and D3(BJ) (149 atoms): 486 s on 16 vCPUs (Intel Xeon).", "relaxations with the learned potential PET-MAD and D3(BJ) (147 atoms): 75 s on 16 vCPUs (AMD EPYC).", "r²SCAN+rVV10 relaxation in VASP, by a preconditioned L-BFGS (147 atoms): 2,272 s on 32 vCPUs (Intel Xeon).", "rev-vdW-DF2 single point in VASP, after a rough start in RPBE, 8 runs (144 to 149 atoms): 378 to 996 s each on 16 vCPUs (AMD EPYC, Intel Xeon).", "RPBE single point in VASP, after a rough start in RPBE, 8 runs (144 to 149 atoms): 307 to 862 s each on 16 vCPUs (AMD EPYC, Intel Xeon).", "HSE06-D3(BJ) single point in VASP, after a rough start in RPBE, 8 runs (144 to 149 atoms): 1,354 to 11,362 s each on 32 vCPUs (AMD EPYC, Intel Xeon).", "rev-vdW-DF2 single point of a molecule in VASP, after a rough start in RPBE, 2 runs (2 to 5 atoms): 36 to 49 s each on 8 vCPUs (AMD EPYC).", "RPBE single point of a molecule in VASP, after a rough start in RPBE, 2 runs (2 to 5 atoms): 19 to 23 s each on 8 vCPUs (AMD EPYC, Intel Xeon).", "HSE06-D3(BJ) single point of a molecule in VASP, after a rough start in RPBE, 2 runs (2 to 5 atoms): 23 to 42 s each on 8 vCPUs (AMD EPYC).", "r²SCAN+rVV10 force constants by finite differences in VASP, 7 runs (144 to 149 atoms): 6,362 to 16,611 s each on 32 vCPUs (AMD EPYC, Intel Xeon).", "r²SCAN+rVV10 force constants by finite differences in VASP, 2 runs (2 to 5 atoms): 244 to 1,068 s each on 8 vCPUs (AMD EPYC, Intel Xeon)."]}